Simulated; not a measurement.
{"formula": "Ti4VRh3", "space_group": "I4/mmm", "property": "phonon-limited electrical resistivity", "method": {"name": "Harmonic phonons and their coupling to the electrons by linear response in r²SCAN, without spin–orbit coupling, and then the Boltzmann equation, whose result our own script scales to the converged plasma energy", "program": "dft", "known_error": "In our tests it gave 0.35 to 1.6 times the measured resistivities of 37 compounds, and typically 0.85 times."}, "notes": ["Its metals are perfectly ordered here, and a real alloy of them may not be. The resistivity is the ordered model's. Scattering by disorder is left out, and can far outweigh the phonons', so the disordered alloy's may be many times higher.", "The mesh of phonons stands for a supercell 11 Å wide. The electrons' smearing of 0.4 eV, with which the phonons were calculated, can hide a weak charge-density wave. For the sums over the Fermi surface, the phonons and their coupling were interpolated onto a much denser mesh.", "The resistivity that is given without an axis is the inverse of the conductivity's mean over directions, the mean free path is a mean too, and the plasma energy a root mean square.", "In our tests on 20 superconductors, λ in r²SCAN was typically 1.5 times the value inferred from experiment."], "caution": "Some of these results are doubtful; see the notes after them.", "structure": {"cell": {"a": 4.355, "c": 12.296}, "sites": [["Ti", "8g", 0, 0.5, 0.1222], ["V", "2a", 0, 0, 0], ["Rh", "2b", 0, 0, 0.5], ["Rh", "4e", 0, 0, 0.2514]], "relaxed_in": "r²SCAN", "starting_structure": "a guess, made by putting other elements into another crystal's structure, and relaxing or resizing it with learned potentials"}, "values": {"resistivity_300K_microohm_cm": 30, "resistivity_by_axis_300K_microohm_cm": {"a": 25, "c": 50}, "resistivity_rise_300K_percent_per_K": 0.38, "resistivity_77K_microohm_cm": 3.7, "resistivity_of_8nm_wire_along_best_of_three_axes_300K_microohm_cm": 55, "current_weighted_mean_free_path_300K_nm": 11, "drude_lifetime_300K_fs": 27, "electronic_thermal_conductivity_by_wiedemann_franz_300K_W_per_m_K": 24, "plasma_energy_eV": 2.4, "plasma_energy_by_axis_eV": {"a": 2.7, "c": 1.9}, "root_mean_square_fermi_speed_1e6_m_per_s": 0.32, "states_of_both_spins_at_fermi_level_per_eV_per_atom": 0.32, "electron_phonon_coupling_lambda": 0.16, "transport_electron_phonon_coupling": 0.16, "phonon_energy_below_which_half_of_the_transport_coupling_lies_meV": 21, "phonon_energy_below_which_half_of_the_resistivity_at_77K_lies_meV": 18}, "ground_state": {"method": "r²SCAN", "program": "dft", "energy_above_hull_meV_per_atom": 0, "magnetic_order": "none"}, "notes_on_the_results": {"notes": ["The density of states is averaged over much less than 0.1 eV, and a mean over that range differs from it.", "In μΩ cm, the resistivity is 1207 times the transport coupling, λ_tr, over the square of the plasma energy in eV, times 0.93 for how fully 300 K excites the phonons, and times 1.02 for the rest: the current favours the states that scatter least, and the bands change within kT of the Fermi level. The rise with temperature and the value at 77 K are by Ziman's formula, which at 77 K lay 10 to 80% above the full Boltzmann equation in our tests.", "The wire is a square one along a, the best of three directions at right angles, whose walls scatter every electron diffusely. Wires in other directions may differ: in our two tests on cubic metals, they gave up to 7% more in NiAl, and about twice as much in ReO₃.", "The mean free path isn't scaled to the converged plasma energy, and its convergence with the mesh for the Fermi surface wasn't checked. With an eighth of the points on the mesh for the Fermi surface, the resistivity comes out within 1%, and the wire's differs by under 1%. The density of states on the mesh for the Fermi surface is 5% below the converged one, so λ is probably about as much too low. The figure that is given for the states at the Fermi level is the converged one, and not the mesh's. The phonons' own mesh wasn't refined. The phonons were calculated directly at none of the wavevectors that would double the primitive cell, so an instability there could be missed."]}, "run_times": {"this_property": ["r²SCAN single point, 2 runs (8 atoms): 6 s (72 k-points) and 19 s (800 k-points) on 4 vCPUs (Intel Xeon).", "r²SCAN relaxation (8 atoms, 400 k-points, 4 steps): 23 s on 4 vCPUs (Intel Xeon).", "r²SCAN DFPT electron–phonon coupling with its ground state, Boltzmann resistivity and Eliashberg equations (8 atoms, 243 k-points, 9-point q-mesh, 4,608-point fine k- and q-mesh): 23 min on 60 vCPUs (Intel Xeon).", "Together these used 23 vCPU-hours."]}}